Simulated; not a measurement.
{"formula": "Zr6Fe7Al16", "space_group": "Fm-3m", "property": "Bader charges", "method": {"name": "r²SCAN, with Bader's analysis of the density", "program": "our DFT code", "known_error": "In our tests on over 100 crystals, our DFT code's and VASP's mean charges of an element differed by 0.01 e in the median, and by about 0.3 e at most, in perchlorates, where our DFT code's match a calculation with all the electrons."}, "notes": ["Sites are numbered by element in the order of the structure's list, and are given only where an element's atoms differ by 0.05 e or more.", "A range is over the atoms of one site, which the magnetic order or its distortion makes unlike.", "A Bader charge is not an oxidation state: in a salt it's usually smaller, and in an alloy it also counts how the atoms share the space.", "Our own script averages the atoms' charges, and gives any maximum of the density on a bond between two like atoms of a non-metal or metalloid to those atoms.", "Electrons between the atoms, as in an electride, count as an atom's unless the density has a maximum there.", "The remaining notes are on the crystal's structure and ground state.", "r²SCAN puts the magnetic metals Cr, Fe and Co too low in energy beside many of their compounds, so one that has been made can seem unstable, most of all where that element is among its competing phases.", "r²SCAN can give a metal moments that are too large, or that the real one lacks, and can choose the wrong order."], "caution": "The crystal's structure or ground state is in some doubt; see the notes after the results.", "structure": {"cell": {"a": 12.153}, "sites": [["Zr", "24e", 0.2982, 0, 0], ["Fe", "4a", 0, 0, 0], ["Fe", "24d", 0, 0.25, 0.25], ["Al", "32f", 0.1184, 0.1184, 0.1184], ["Al", "32f", 0.3354, 0.3354, 0.3354]], "relaxed_in": "r²SCAN", "starting_structure": "a guess, made by putting other elements into a known structure and scaling its cell"}, "values": {"mean_charges_e": {"Zr": 1.18, "Fe": -2.54, "Al": 0.67}, "charges_of_unlike_sites_e": {"Fe1": -3.1, "Fe2": {"from": -2.53, "to": -2.29}, "Al1": 0.77, "Al2": 0.57}, "mean_basin_volumes_Å3": {"Zr": 16.5, "Fe": 23.1, "Al": 11.8}}, "ground_state": {"method": "r²SCAN", "program": "our DFT code", "energy_above_hull_meV_per_atom": 46, "magnetic_order": "ferrimagnetic", "kind_of_order_is_decided_in_this_method": false}, "notes_on_the_results": {"notes": ["The remaining notes are on the crystal's structure and ground state.", "The magnetic order is undecided, since the lowest states are too close to rank with confidence.", "A non-collinear magnetic order, of which none was calculated, is likely to be lower.", "In its magnetic order, a distortion strains the crystal by up to 0.5% and shifts atoms by up to 0.03 Å, which is averaged out in the structure that is given."]}, "run_times": {"this_property": ["Our DFT code, r²SCAN single point with Bader charges (29 atoms, 6×6×6 k-mesh, spin-polarised): 1.9 min on 16 vCPUs (Intel Xeon)."]}}